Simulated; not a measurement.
{"formula": "Ca3SiO4Cl2", "space_group": "P2_1/c", "property": "Bader charges", "method": {"name": "r²SCAN, with Bader's analysis of the density", "program": "our DFT code", "known_error": "In our tests on over 100 crystals, our DFT code's and VASP's mean charges of an element differed by 0.01 e in the median, and by about 0.3 e at most, in perchlorates, where our DFT code's match a calculation with all the electrons."}, "notes": ["A Bader charge is not an oxidation state: in a salt it's usually smaller, and in an alloy it also counts how the atoms share the space.", "Our own script averages the atoms' charges, and gives any maximum of the density on a bond between two like atoms of a non-metal or metalloid to those atoms.", "The remaining notes are on the crystal's structure and ground state.", "The gap in r²SCAN is typically 20 to 30% too narrow, by our tests."], "values": {"mean_charges_e": {"Ca": 1.62, "Si": 3.29, "O": -1.62, "Cl": -0.83}, "mean_basin_volumes_Å3": {"Ca": 12.8, "Si": 2.8, "O": 16.6, "Cl": 32.2}}, "structure": {"cell": {"a": 9.806, "b": 6.716, "c": 10.853, "beta": 105.72}, "sites": [["Ca", "4e", 0.0732, 0.2179, 0.388], ["Ca", "4e", 0.3038, 0.7412, 0.4548], ["Ca", "4e", 0.4198, 0.0422, 0.7282], ["Si", "4e", 0.3805, 0.2498, 0.4699], ["O", "4e", 0.2664, 0.0833, 0.8939], ["O", "4e", 0.2793, 0.0695, 0.4957], ["O", "4e", 0.4842, 0.1975, 0.3799], ["O", "4e", 0.4849, 0.1878, 0.1086], ["Cl", "4e", 0.0087, 0.203, 0.6243], ["Cl", "4e", 0.2173, 0.6767, 0.6826]], "relaxed_in": "r²SCAN", "starting_structure": "a measured one from the Crystallography Open Database"}, "ground_state": {"method": "r²SCAN", "program": "our DFT code", "energy_above_hull_meV_per_atom": 0, "magnetic_order": "none"}, "run_times": {"this_property": ["Our DFT code, r²SCAN single point with Bader charges (40 atoms, 60 k-points): 29 s on 16 vCPUs (AMD EPYC)."]}}